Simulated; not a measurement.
{"formula": "Ba8PtAu2Zn", "space_group": "P2/m", "property": "Bader charges", "method": {"name": "r²SCAN, with Bader's analysis of the density", "program": "our DFT code", "known_error": "In our tests on over 100 crystals, our DFT code's and VASP's mean charges of an element differed by 0.01 e in the median, and by about 0.3 e at most, in perchlorates, where our DFT code's match a calculation with all the electrons."}, "notes": ["Sites are numbered by element in the order of the structure's list, and are given only where an element's atoms differ by 0.05 e or more.", "A Bader charge is not an oxidation state: in a salt it's usually smaller, and in an alloy it also counts how the atoms share the space.", "Our own script averages the atoms' charges, and gives any maximum of the density on a bond between two like atoms of a non-metal or metalloid to those atoms.", "The values leave out spin–orbit coupling."], "caution": "Some of these results are doubtful; see the notes after them.", "structure": {"cell": {"a": 7.697, "b": 9.738, "c": 7.828, "beta": 90.6}, "sites": [["Ba", "2m", 0.2791, 0, 0.6969], ["Ba", "2n", 0.2909, 0.5, 0.6835], ["Ba", "4o", 0.2089, 0.2327, 0.1861], ["Pt", "1a", 0, 0, 0], ["Au", "2l", 0.5, 0.2467, 0.5], ["Zn", "1b", 0, 0.5, 0]], "relaxed_in": "r²SCAN", "starting_structure": "a calculated one from the Alexandria database"}, "values": {"mean_charges_e": null}, "ground_state": {"method": "r²SCAN", "program": "our DFT code", "energy_above_hull_meV_per_atom": 31, "magnetic_order": "ferromagnetic", "kind_of_order_is_decided_in_this_method": false}, "notes_on_the_results": {"notes": ["A run for this analysis departs from the ground state's: a moment differs by 0.28 μB. So one of the two isn't converged, or they are in different states. For that reason its figures, which follow, don't count as the crystal's values.", "Bader charges, in e, as each element's mean: Ba +0.92, Pt −2.02, Au −1.78 and Zn −1.76.", "Where an element's atoms differ, their charges by site are: Ba1 +0.86, Ba2 +0.97 and Ba3 +0.91.", "The atoms' regions have mean volumes, in Å³, of: Ba 45.3, Pt 50.3, Au 55.8 and Zn 62.2.", "The remaining notes are on the crystal's structure and ground state.", "The magnetic order is undecided, since no order with opposed spins was tried. DFT often gives a metal weak moments that the real one lacks, so this one's may not be real."]}, "run_times": {"this_property": ["Our DFT code, r²SCAN single point with Bader charges, 2 runs (12 atoms, 150 k-points, spin-polarised): 3.3 to 4.2 min each on 16 vCPUs (AMD EPYC)."]}}